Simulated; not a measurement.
{"formula": "Sr3In11", "space_group": "Immm", "property": "Bader charges", "method": {"name": "r²SCAN, with Bader's analysis of the density", "program": "our DFT code", "known_error": "In our tests on over 100 crystals, our DFT code's and VASP's mean charges of an element differed by 0.01 e in the median, and by about 0.3 e at most, in perchlorates, where our DFT code's match a calculation with all the electrons."}, "notes": ["Sites are numbered by element in the order of the structure's list, and are given only where an element's atoms differ by 0.05 e or more.", "A Bader charge is not an oxidation state: in a salt it's usually smaller, and in an alloy it also counts how the atoms share the space.", "Our own script averages the atoms' charges, and gives any maximum of the density on a bond between two like atoms of a non-metal or metalloid to those atoms.", "Electrons between the atoms, as in an electride, count as an atom's unless the density has a maximum there."], "values": {"mean_charges_e": {"Sr": 1.36, "In": -0.37}, "charges_of_unlike_sites_e": {"In1": -0.25, "In2": -0.27, "In3": -0.33, "In4": -0.5}, "mean_basin_volumes_Å3": {"Sr": 21.5, "In": 30.4}}, "structure": {"cell": {"a": 4.894, "b": 11.352, "c": 14.349}, "sites": [["Sr", "2a", 0, 0, 0], ["Sr", "4i", 0, 0, 0.3138], ["In", "2d", 0.5, 0, 0.5], ["In", "4h", 0, 0.2, 0.5], ["In", "8l", 0, 0.2755, 0.1476], ["In", "8l", 0, 0.374, 0.341]], "relaxed_in": "r²SCAN", "starting_structure": "a calculated one from the Materials Project"}, "ground_state": {"method": "r²SCAN", "program": "our DFT code", "energy_above_hull_meV_per_atom": 7, "magnetic_order": "none"}, "run_times": {"this_property": ["Our DFT code, r²SCAN single point with Bader charges (14 atoms, 288 k-points): 20 s on 16 vCPUs (AMD EPYC)."]}}